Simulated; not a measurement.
{"formula": "Sc5CoPt4", "space_group": "P4/mmm", "property": "orbital make-up of the electronic states", "method": {"name": "r²SCAN, with Löwdin's projections of the states", "program": "our DFT code", "known_error": "In our tests on 61 crystals, our DFT code and VASP agreed within 0.05 eV on a centre and 1 point on a share nine times in ten, but another choice of orbitals often changes a share by 10 to 60% of itself, and typically moves a centre by 0.1 eV, or by 0.3 for an early metal's d and 0.7 for a metal's p."}, "notes": ["Our DFT code projects the states on free atoms' orbitals, made orthogonal by Löwdin's method, and our own script averages over energy, so counts and shares are approximate.", "A shell's centre is the mean energy of the middle 80% of its filled states, over all its element's atoms, and its marks are the means around their 10% and 90% points. Its count includes its share of the bonds, so a formally empty shell has one too.", "Energies are from the Fermi level, and states are counted down to −12 eV, or −17 for Sc 3d. A shell may have gaps between its marks, so its centre is a mean and needn't be a level. Weight in a distant band can pull a mark far out, and the centre too.", "Densities of states are of both spins, and are converged to about 5%, except beside narrow peaks and in dips. Those at the Fermi level are averaged over about 0.1 eV, so beside a steep edge they take in its tail.", "The rest of the states lies in shells that aren't named, such as most elements' outer s, or in no orbital, as between the atoms. Most metals' empty p shells aren't projected on, so their neighbours' counts and shares take in part of that weight.", "The d shell of Sc is wide enough to take in part of the neighbours' states, so its weight in the filled states and at the Fermi level can be too high.", "These states are calculated without spin–orbit coupling, which would split Pt 5d.", "The remaining notes are on the crystal's structure and ground state.", "r²SCAN puts the magnetic metals Cr, Fe and Co too low in energy beside many of their compounds, so one that has been made can seem unstable, most of all where that element is among its competing phases.", "r²SCAN can give a metal moments that are too large, or that the real one lacks, and can choose the wrong order."], "structure": {"cell": {"a": 3.285, "c": 16.061}, "sites": [["Sc", "1a", 0, 0, 0], ["Sc", "2g", 0, 0, 0.2031], ["Sc", "2g", 0, 0, 0.4052], ["Co", "1d", 0.5, 0.5, 0.5], ["Pt", "2h", 0.5, 0.5, 0.1012], ["Pt", "2h", 0.5, 0.5, 0.3023]], "relaxed_in": "r²SCAN", "starting_structure": "a calculated one from the Alexandria database"}, "values": {"filled_shells": {"Sc 3d": {"electrons_per_atom": 1.8, "centre_eV": -2.81, "lower_mark_eV": -5.2, "upper_mark_eV": -0.5}, "Co 3d": {"electrons_per_atom": 7.8, "centre_eV": -2.07, "lower_mark_eV": -3.3, "upper_mark_eV": -1.2}, "Pt 5d": {"electrons_per_atom": 9.0, "centre_eV": -3.89, "lower_mark_eV": -5.1, "upper_mark_eV": -2.4}}, "states_at_the_fermi_level_per_eV_per_atom": 0.53, "mean_states_per_eV_per_atom_in_ranges_from_the_fermi_level": {"−1.5 to 0 eV": 0.57, "−0.3 to 0 eV": 0.42, "0 to 0.3 eV": 0.57, "0 to 1.5 eV": 0.93}, "shares_at_the_fermi_level_percent": {"Sc 3d": 44, "Pt 5d": 20, "Co 3d": 4, "the rest": 33}, "states_at_the_fermi_level_per_eV_per_atom_of_its_element": {"Sc 3d": 0.46, "Co 3d": 0.23, "Pt 5d": 0.26}}, "ground_state": {"method": "r²SCAN", "program": "our DFT code", "energy_above_hull_meV_per_atom": 18, "magnetic_order": "antiferromagnetic"}, "notes_on_the_results": {"notes": ["Within 1.5 eV of the Fermi level the density of states, per eV and atom and averaged over about 0.1 eV, is highest (1.67) at the upper end of that range. Within 1.5 eV of the Fermi level it is lowest (0.39) at −0.85 eV."]}, "run_times": {"this_property": ["Our DFT code, r²SCAN single point with density of states (20 atoms, 363 k-points, 1,200-point k-mesh for the density of states, spin-polarised): 81 s on 16 vCPUs (AMD EPYC)."]}}